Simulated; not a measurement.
{"material": "amorphous Ta₅₉La₄₁ oxide", "family": "amorphous high-κ oxides", "design": {"base": "Ta", "second": "La", "second_percent": 41, "third": null, "third_percent": 0, "fourth": null, "fourth_percent": 0, "nitrogen": 0}, "nominal_atomic_percent": {"La": 13.27, "O": 67.64, "Ta": 19.09}, "method": "The learned potential PET-MAD-S 1.6 cooled 6 melts of about 99 atoms (starting temperature 4400 to 4500 K) at 97 to 99 K/ps, with its pressure corrected to DFT's, to 45% of their starting temperature, and then to 300 K in a few ps. r²SCAN+rVV10 then relaxed each glass's atoms and volume at 0 K. Springs kept the hot anions from pairing. So fast a quench leaves more disorder than a real glass has, and the composition may really crystallise or unmix. VASP then calculated the cells in r²SCAN+rVV10 at one k-point, without spin. A learned potential proposes how the ions follow a strain or a field, and directions in which it slides are pinned. That can leave one cell's modulus a fifth too high. The moduli are Voigt's averages, an upper bound. Neighbours are counted within 1.32 times the cation's usual distance to its three nearest anions, and their means are over the cations. The mean bond length averages each kind of bond's median. The formation energy is from the elements' crystals and molecules, with no correction. The electrons' responses are plain r²SCAN's. The spectrum is of independent electrons on a finer mesh, with the empty bands raised by HSE06's shift. Tauc's line is fitted where α is 30,000 to 200,000 per cm, and no gap is given where it ends well below the cells' lowest transitions. The index is at 633 nm, from ε∞ in a finite field, with that spectrum's dispersion.", "check_against_measurements": {"summary": "Against measurements on dense films and bulk glasses of oxides and oxynitrides, this method's mean error, and its root-mean-square error in a change, were: density 1% low and 5% (45 cases); Young's modulus 18% low and 21% (29 cases); index 1% high and 3% (34 cases); dielectric constant κ 3% low and 37% (76 cases); Tauc gap 13% low and 23% (31 cases, and 1 with no value). Over amorphous materials of all sorts, they were 1% high and 2% for 50 bond lengths, and 1% high and 13% for 53 coordination numbers. No formation energy or thermal conductivity was compared.", "properties": {"density": {"bar": "met", "least_change_taken_as_resolved": "12%"}, "Young's modulus": {"bar": "missed, with an error in a change of 21% (23% among films), against a bar of 11% and 64% for predicting no change", "least_change_taken_as_resolved": "26%"}, "refractive index": {"bar": "missed, with an error in a change of 4.1% among films, against a bar of 3.5% and 19% for predicting no change", "least_change_taken_as_resolved": "7%"}, "dielectric constant κ": {"bar": "missed, with an error in a change of 37% (45% among films), against a bar of 15% and 90% for predicting no change", "least_change_taken_as_resolved": "57%"}, "Tauc gap": {"bar": "missed, with an error in a change of 23%, against a bar of 9% and 39% for predicting no change", "least_change_taken_as_resolved": "26%"}, "mean bond length": {"bar": "missed, with an error in a change of 2.7% among films, against a bar of 2% and 22% for predicting no change", "least_change_taken_as_resolved": "4%"}, "mean coordination number": {"bar": "missed, with an error in a change of 13% (15% among films), against a bar of 10% and 69% for predicting no change", "least_change_taken_as_resolved": "17%"}}}, "known_limit": "In the comparison with measurements, five of nine films with much La or Zr had a calculated κ of 1.6 to 1.8 times the measured one, though two of LaLuO₃ had a third too little. So a rise in κ that comes from adding either may not be real.", "density_g_per_cm3": {"mean": 7.337, "standard_error": 0.065, "cells": 6}, "youngs_modulus_gpa": {"mean": 87.695, "standard_error": 4.906, "cells": 6}, "refractive_index": {"mean": 2.06, "standard_error": 0.011, "cells": 4}, "static_dielectric_constant": {"mean": 19.88, "standard_error": 0.677, "cells": 4}, "tauc_gap_ev": {"mean": 4.93, "standard_error": 0.018, "cells": 4}, "mean_coordination": {"mean": 6.474, "standard_error": 0.087, "cells": 6}, "mean_bond_length_angstrom": {"mean": 2.224, "standard_error": 0.004, "cells": 6}, "formation_energy_ev_per_atom": {"mean": -3.38, "standard_error": 0.01, "cells": 6}, "neighbours": {"La": {"O": {"number": 7.532, "median_distance_angstrom": 2.494}}, "O": {"La": {"number": 1.484, "median_distance_angstrom": 2.494}, "Ta": {"number": 1.616, "median_distance_angstrom": 1.976}}, "Ta": {"O": {"number": 5.735, "median_distance_angstrom": 1.976}}}, "spectrum": {"note": "Near and below the gap it includes the defect states that so fast a quench leaves.", "photon_energy_ev": [3.9, 4.4, 4.9, 5.4, 5.9, 6.4, 6.9, 7.4, 7.9], "epsilon_2": [0.0, 0.0, 0.039, 0.426, 1.674, 3.469, 4.962, 5.23, 4.957]}, "notes_on_the_results": {"remarks": ["HSE06's highest filled and lowest empty levels at Γ, which may be a defect's, lie 4.87, 4.64, 4.80, 4.87 eV apart in the cells. It puts the six levels on each side of the gap 1.06 eV further apart, on average, than r²SCAN does.", "Tauc's line is fitted to the cells' mean r²SCAN spectrum of independent electrons, raised by that much, where α is 30,000 to 200,000 cm⁻¹. α first reaches 10,000 cm⁻¹ at 5.10 eV and 100,000 cm⁻¹ at 5.65 eV.", "The cells' own indices are 2.089, 2.039, 2.062, 2.051, and those cells' mean density is 7.258 g/cm³."]}, "run_times": ["melt and quench on the learned potential PET-MAD-S 1.6, 6 runs (98 to 99 atoms): 5,166 to 6,455 s each on 4 vCPUs (Intel Xeon).", "r²SCAN+rVV10 relaxation in VASP, 6 runs (98 to 99 atoms): 537 to 20,572 s each on 16 vCPUs (AMD EPYC, Intel Xeon).", "r²SCAN response to a field in VASP, 4 runs (99 atoms): 1,926 to 4,136 s each on 16 vCPUs (AMD EPYC).", "r²SCAN+rVV10 force constants in VASP, 4 runs (99 atoms): 919 to 2,140 s each on 16 vCPUs (AMD EPYC, Intel Xeon).", "r²SCAN+rVV10 elastic constants in VASP, 6 runs (98 to 99 atoms): 1,177 to 3,956 s each on 16 vCPUs (AMD EPYC, Intel Xeon).", "HSE06 levels in VASP, 4 runs (99 atoms): 327 to 465 s each on 16 vCPUs (AMD EPYC).", "r²SCAN optical spectrum in VASP, 4 runs (99 atoms): 550 to 1,857 s each on 16 vCPUs (AMD EPYC, Intel Xeon)."]}